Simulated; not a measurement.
{"formula": "Ta4CN", "space_group": "C2/m", "property": "relaxed structure and formation energy", "method": {"name": "r²SCAN", "program": "dft", "known_error": "On alloys and other crystals with few anions or none in our tests, it missed measured formation enthalpies by 0.05 eV per atom and volumes by 1.5% on average. Its competing phases and elements may have used any of our builds. Put on one zero, their energies agreed within 0.13 meV per atom in nine of ten, but about one magnetic run in fifty ended in another state."}, "notes": ["A learned potential took the relaxation's first steps, and DFT finished it. No distortion of lower symmetry was looked for, except any that an order of spins or orbitals brings, so the crystal may be unstable against one.", "The values with spin–orbit coupling rest on a further run, with no atom moved. All the others leave it out.", "The hull is built from a list of measured and predicted phases of these elements, in the same method. Most of those were relaxed by a learned potential and then loosely by DFT, which in a few left the potential's cell as it was.", "In our tests the cohesive energies of 22 transition metals missed by 0.4 eV per atom on average, and a compound carries its elements' errors in proportion.", "The states at the Fermi level are averaged over about 0.1 eV.", "A label such as Ta1 counts that element's sites, in the structure's order.", "The formation energy is relative to bcc Ta, graphite and N₂ molecules.", "Our list of phases has no other structure of this formula, so none was compared."], "structure": {"cell": {"a": 11.169, "b": 3.1, "c": 5.368, "beta": 118.79}, "sites": [["Ta", "4i", 0.1279, 0, 0.797], ["Ta", "4i", 0.3736, 0, 0.706], ["C", "2a", 0, 0, 0], ["N", "2d", 0, 0.5, 0.5]], "relaxed_in": "r²SCAN", "before_relaxation": {"source": "a calculated one from the Alexandria database", "space_group": "C2/m", "cell": {"a": 11.204, "b": 3.113, "c": 5.414, "beta": 118.66}, "sites": [["Ta", "4i", 0.1266, 0, 0.7941], ["Ta", "4i", 0.3739, 0, 0.7081], ["C", "2a", 0, 0, 0], ["N", "2d", 0, 0.5, 0.5]]}}, "values": {"formation_energy_eV_per_atom": -0.826, "energy_above_hull_meV_per_atom": 47, "cohesive_energy_eV_per_atom": 8.2, "band_gap_eV": 0.0, "states_at_fermi_level_per_eV_per_atom": 0.38, "unenhanced_sommerfeld_coefficient_mJ_per_K2_per_mol_of_atoms": 0.89, "density_g_per_cm3": 15.29, "volume_Å3_per_atom": 13.57, "magnetic_order": "none", "formation_energy_with_spin_orbit_eV_per_atom": -0.833, "band_gap_with_spin_orbit_eV": 0.0, "states_at_fermi_level_with_spin_orbit_per_eV_per_atom": 0.39, "dimensions_of_bonding": 3, "is_polar": false, "nearest_neighbours_Å": {"Ta–C": 2.17, "Ta–N": 2.17}, "neighbours": {"Ta1": "1 C at 2.17 Å, 2 N at 2.19 Å and 12 Ta at 2.98 to 3.11 Å", "Ta2": "1 N at 2.17 Å, 2 C at 2.18 Å and 12 Ta at 3.01 to 3.11 Å", "C": "6 Ta (2 at 2.17 and 4 at 2.18 Å) [CTa₆ octahedron]", "N": "6 Ta (2 at 2.17 and 4 at 2.19 Å) [NTa₆ octahedron]"}, "lowest_mixture_of_other_formulas": [{"formula": "Ta6CN2", "space_group": "P312", "share_of_atoms": 0.75, "formation_energy_eV_per_atom": -0.93, "structure_is_from": "our own calculations"}, {"formula": "Ta2C", "space_group": "P-3m1", "share_of_atoms": 0.25, "formation_energy_eV_per_atom": -0.698, "structure_is_from": "the Materials Project"}], "energy_above_that_mixture_meV_per_atom": 47}, "notes_on_the_results": {"notes": ["Through its 1 C and 2 N, Ta1 shares edges with 3 Ta, and corners with 9 Ta (Ta–C/N–Ta 90 to 180°). Through its 2 C and 1 N, Ta2 shares edges with 3 Ta, and corners with 9 Ta (Ta–C/N–Ta 91 to 180°).", "The relaxed crystal is itself among the listed phases, one from Alexandria.", "No lower state came from starting with parallel spins."]}, "run_times": {"relaxation_and_ground_state": ["The learned potential PET-MAD, first guess at the structure, which DFT may not use (6 atoms): 10 s on 4 vCPUs (Intel Xeon).", "r²SCAN single point, 5 runs (6 atoms): from 8 s (120 k-points, spin-polarised) to 16 s (1,080 k-points) on 4 vCPUs (AMD EPYC), summing to 52 s.", "r²SCAN relaxation, 2 runs (6 atoms, 6 steps): 9 s (480 k-points) and 13 s (1,080 k-points) on 16 vCPUs (AMD EPYC).", "r²SCAN single point with band energies (6 atoms, 512 k-points, bands at 686 k-points): 9 s on 16 vCPUs (AMD EPYC).", "r²SCAN single point with density of states (6 atoms, 240 k-points, 1,920-point k-mesh for the density of states): 7 s on 16 vCPUs (AMD EPYC).", "r²SCAN+SOC single point with density of states (6 atoms, 240 k-points, 1,920-point k-mesh for the density of states): 22 s on 16 vCPUs (AMD EPYC).", "Together these used 20 vCPU-minutes."]}}